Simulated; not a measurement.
{"formula": "TmAc3P2N6", "space_group": "P-3m1", "property": "relaxed structure and formation energy", "method": {"name": "r²SCAN", "program": "our DFT code", "known_error": "On compounds of trivalent lanthanides with 4f in the core in our tests, it missed measured volumes by 1.5% and five formation enthalpies by 0.1 eV per atom on average."}, "notes": ["A learned potential took the relaxation's first steps, and DFT finished it. No distortion of lower symmetry was looked for, except any that an order of spins or orbitals brings, so the crystal may be unstable against one.", "The values with spin–orbit coupling rest on a further run, with no atom moved. All the others leave it out. In our tests on six compounds, our DFT code and VASP differed by 0.01 eV per atom on average in the coupling's effect on the formation energy.", "The hull is built from a list of measured and predicted phases of these elements, in the same method. Most of those were relaxed by a learned potential and then loosely by DFT, which in a few left the potential's cell as it was.", "A label such as Ac1 counts that element's sites, in the structure's order.", "Our list of phases has no other structure of this formula, so none was compared.", "Tm is calculated as trivalent, with its 4f electrons held in the core, so their moment and levels are left out. Its PAW file is pslibrary's, regenerated with an added f projector that was set by agreement with VASP.", "Holding 4f in the core leaves false steps in formation energy from one lanthanide to the next. The energy above the hull mostly cancels these steps. A frozen 4f shell overstates the lanthanides' contraction. In our r²SCAN tests against measured cells, insulators' volumes were typically 2% too large with Pr or Nd and 1 to 2% too small with Dy to Tm, against 0.5% too large with Y, La or Lu. Tm's empty 4f level may really lie below the conduction band, and narrow the gap.", "Actinium has no stable isotope, so this crystal is radioactive.", "The gap in r²SCAN is typically 20 to 30% too narrow, by our tests.", "Its values with spin–orbit coupling are our DFT code's without it, plus the changes that VASP finds in r²SCAN, since our DFT code can't add it with our PAW files that hold 4f electrons in the core."], "structure": {"cell": {"a": 5.78, "c": 6.762}, "sites": [["Tm", "1a", 0, 0, 0], ["Ac", "1b", 0, 0, 0.5], ["Ac", "2d", "1/3", "2/3", 0.1574], ["P", "2d", "1/3", "2/3", 0.6929], ["N", "6i", 0.1803, 0.8197, 0.7958]], "relaxed_in": "r²SCAN", "before_relaxation": {"source": "a calculated one from the Alexandria database", "space_group": "P-3m1", "cell": {"a": 5.807, "c": 6.768}, "sites": [["Tm", "1a", 0, 0, 0], ["Ac", "1b", 0, 0, 0.5], ["Ac", "2d", "1/3", "2/3", 0.156], ["P", "2d", "1/3", "2/3", 0.6908], ["N", "6i", 0.1803, 0.8197, 0.7949]]}}, "values": {"formation_energy_eV_per_atom": -1.468, "energy_above_hull_meV_per_atom": 0, "band_gap_eV": 1.48, "gap_is_direct": false, "least_direct_gap_eV": 1.66, "density_g_per_cm3": 8.45, "volume_Å3_per_atom": 16.3, "magnetic_order_without_4f_moments": "none", "formation_energy_with_spin_orbit_eV_per_atom": -1.448, "band_gap_with_spin_orbit_eV": 1.45, "least_direct_gap_with_spin_orbit_eV": 1.64, "dimensions_of_bonding": 3, "is_polar": false, "nearest_neighbours_Å": {"P–N": 1.68, "Tm–N": 2.27, "Ac–N": 2.69}, "neighbours": {"Tm": "6 N at 2.27 Å [TmN₆ octahedron, angles 87 to 93°]", "Ac1": "6 N at 2.69 Å", "Ac2": "9 N (3 at 2.89 and 6 at 2.91 Å), 5 P (1 at 3.14, 3 at 3.49 and 1 at 3.62 Å) and 3 Tm at 3.50 Å", "P": "3 N at 1.68 Å and 8 Ac at 3.14 to 3.62 Å", "N": "1 P at 1.68 Å, 1 Tm at 2.27 Å and 4 Ac (1 at 2.69, 1 at 2.89 and 2 at 2.91 Å)"}, "shortest_distances_of_other_pairs_Å": {"Tm–Ac": 3.38, "Ac–Ac": 3.96}, "lowest_mixture_of_other_formulas": [{"formula": "Ac2P3N7", "space_group": "C2/c", "share_of_atoms": 0.5, "formation_energy_eV_per_atom": -1.235, "structure_is_by_analogy": true}, {"formula": "AcN", "space_group": "P6_3mc", "share_of_atoms": 0.25, "formation_energy_eV_per_atom": -1.291, "structure_is_from": "the Materials Project"}, {"formula": "TmN", "space_group": "Fm-3m", "share_of_atoms": 0.167, "formation_energy_eV_per_atom": -2.136, "structure_is_from": "the Materials Project"}, {"formula": "AcP", "space_group": "Fm-3m", "share_of_atoms": 0.083, "formation_energy_eV_per_atom": -1.75, "structure_is_by_analogy": true}], "energy_above_that_mixture_meV_per_atom": -26}, "notes_on_the_results": {"notes": ["Through its 6 N, Tm shares faces with 8 Ac, and corners with 6 P. Through its 6 N, Ac1 shares faces with 2 Tm, edges with 6 Ac, and corners with 6 Ac (Ac–N–Ac 170°) and 6 P. Through its 9 N, Ac2 shares faces with 3 Tm, 3 Ac and 1 P, edges with 3 Ac and 3 P, and corners with 9 Ac. Through its 3 N, P shares a face with 1 Ac, edges with 3 Ac, and corners with 3 Tm and 3 Ac.", "The formation energy is relative to hcp Tm (taken without spin, though weak 5d moments would lower that metal by about 25 meV per atom in r²SCAN with 4f frozen), fcc Ac, black P (measured enthalpies usually start from red P or else from white P, which lies higher) and N₂ molecules.", "No moments survive from a start with parallel spins.", "The band gap is indirect, from A to K. The least direct gap lies at A.", "In VASP's r²SCAN, the gap with spin–orbit coupling is 1.46 eV, against 1.48 eV without it."]}, "run_times": {"relaxation_and_ground_state": ["The learned potential PET-OMat, first guess at the structure, which DFT may not use (12 atoms): 9 s on 4 vCPUs (AMD EPYC).", "Our DFT code, r²SCAN single point, 2 runs (12 atoms): 15 s (243 k-points) and 34 s (4×4×4 k-mesh, spin-polarised) on 4 vCPUs (Intel Xeon).", "Our DFT code, r²SCAN relaxation (12 atoms, 4×4×4 k-mesh, 10 steps): 2.0 min on 4 vCPUs (Intel Xeon).", "Our DFT code, r²SCAN single point with band energies, 4 runs (12 atoms, 4×4×4 k-mesh): from 7 s (bands at 6 k-points) to 17 s (bands at 40 k-points) on 4 vCPUs (Intel Xeon), summing to 44 s."]}}